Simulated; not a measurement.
{"subject": "Diffusion of S along the Σ17 (530)[001] symmetric tilt boundary of Mo (bcc)", "series": ["Solutes and the host's own atoms diffusing along the Σ17 (530)[001] symmetric tilt boundary of Mo (bcc), in which the moving element changes", "Diffusion of S along grain boundaries of Mo (bcc), in which the boundary changes", "Diffusion of S along the Σ17 (530)[001] symmetric tilt boundary of metals, in which the host changes"], "method": "Plane-wave PAW r²SCAN, at a cutoff of 450 eV, with no spin–orbit coupling, zero-point energy, tunnelling or entropy. The periodic cell has 144 sites and one defect, 9.5 Å from its images. Its size is fixed, as are the atoms at its second boundary, 13.2 Å away. The perfect crystal's cell has 128 sites, and meshes that are about as dense. A learned potential proposed the defect's forms and the hops between them, some of several atoms at once, within about 4.5 Å of the boundary. An optimiser of ours then relaxed on r²SCAN's forces the forms that might be lowest, and the forms and saddles of the lowest routes, aiming at 0.03 eV/Å, on 4 k-points and with a Gaussian smearing of 0.25 eV. Those runs had no spin. Hops in which atoms pass from site to site in a ring round the cell were left out. Each relaxed hop was traced from end to end, in steps that move no atom by more than about 1 Å, so a short one may have no points but its ends and its top. No frequencies were calculated. Each energy is a single point on 25 k-points, with a search for lower electronic states, extrapolated from a smearing of 0.15 eV. There the program solves a few k-points and interpolates to the rest, and the search's trials take a coarser mesh. The other methods are such single points on r²SCAN's deciding structures, on 25 k-points, scaled to their own volume of Mo: PBEsol (300 eV, lengths × 0.9932) and RPBE (300 eV, lengths × 1.008). Lengths, charges and moments are r²SCAN's. A route is a chain of hops that carries S on without end, at least partly along the named direction, and its migration barrier is its highest point over that defect's lowest form. A guest and its vacancy or extra atom travel together, within about half the cell's width, so routes on which they part are left out. Each activation energy counts from the lowest state in its own cell, so where the boundary binds the mover it can have a higher one than the crystal and still carry more. An activation energy adds the cost of forming that defect from the lowest state of S in the same cell, with the host's atoms taken from or given to the perfect crystal.", "known_errors": "In random cases without a gap, a second search, twice as hard and on another potential, changed the easiest direction's value by 0.03 eV on average (2% of the mean value), and by over 0.1 eV in 4 of 32, and the other direction's by 0.02 eV on average (1% of the mean value), and by over 0.1 eV in 3 of 32. In tests, mostly of metals' grain boundaries, a new search in a cell of about twice the area changed the easiest direction's value by 0.15 eV on average (8% of the mean value), and by over 0.1 eV in 7 of 12, and the other direction's by 0.13 eV on average (6% of the mean value), and by over 0.1 eV in 3 of 11. One ordered boundary or interface at 0 K isn't a real one, which is more disordered and has many routes.", "lab_check": "This sort missed its lab check, of activation energies in metals. Differences between guests in one metal were off by 0.41 eV, or 148% of their measured size. Differences between metals' self-diffusion were off by 0.50 eV, or 54% of their measured size. Most guests' measurements are of the triple product, which includes segregation, and were compared with the route's top over the guest in the perfect crystal. The median of three of our higher-energy boundaries stood for a polycrystal. Each was taken in its easiest direction, though a real polycrystal needs the harder ones too.", "clean_boundary": {"method": "r²SCAN", "crystal": "bcc", "sigma": 17, "disorientation_deg": 28.07, "energy_J_m2": 2.053, "excess_volume_A": 0.22, "work_of_separation_J_m2": 4.55, "roomiest_hole_radius_A": 2.0, "roomiest_hole_radius_in_the_bulk_A": 1.76, "repeat_in_coincidence_cells": 1, "found_by": "A search of 2,924 trials on interatomic potentials, ranked by the learned PET-MAD, varied the grains' slide, the boundary's number of atoms and its repeat, at the crystal's composition. r²SCAN relaxed the lowest candidates, and this is the lowest of those that ended soundly, or the simplest that ties with it."}, "in_the_perfect_crystal": [{"defect": "S on a site", "searched": {"PET-MAD": {"starts": 5, "forms": 1}, "r²SCAN": {"forms": 1}}, "forms": [{"form": "A", "S": {"neighbours_A": {"Mo": [2.55, 2.57, 2.59, 2.61, 2.82, 2.85, 2.87, 2.9, 2.97, 3.16, 3.17]}, "next_atom_beyond_those_A": 3.2, "Voronoi_volume_A3": 15.5, "from_the_nearest_Mo_site_A": 0.23, "Bader_charge_e": -1.05}, "over_the_lowest_form_eV": {"r²SCAN": 0.0}}], "lowest_form_over_the_lowest_state_of_S_here_eV": {"r²SCAN": 0.0, "PBEsol": 0.0, "RPBE": 0.0}}, {"defect": "S in place of Mo, with one Mo vacancy", "not_calculated": "The learned potential put this defect's forms, and any routes that it found, over 1 eV above another's."}, {"defect": "S as an interstitial, or on a site beside an interstitial Mo atom", "searched": {"PET-MAD": {"starts": 35, "forms": 1, "paths": 18}, "r²SCAN": {"forms": 1, "paths": 1}}, "forms": [{"form": "A", "S": {"neighbours_A": {"Mo": [2.14, 2.14, 2.3, 2.3, 2.3, 2.3]}, "next_atom_beyond_those_A": 3.56, "Voronoi_volume_A3": 11.3, "from_the_nearest_Mo_site_A": 1.57, "Bader_charge_e": -1.26}, "over_the_lowest_form_eV": {"r²SCAN": 0.0}}], "lowest_form_over_the_lowest_state_of_S_here_eV": {"r²SCAN": 2.59, "PBEsol": 2.84, "RPBE": 2.5}, "main_hops": [{"hop": 1, "between_forms": ["A", "A"], "atoms_that_move_A": [["S", 1.58]], "S_at_the_top": {"neighbours_A": {"Mo": [2.15, 2.15, 2.18, 2.23]}, "next_atom_beyond_those_A": 2.58, "Voronoi_volume_A3": 12.0, "Bader_charge_e": -1.17}, "top_over_its_two_ends_eV": {"r²SCAN": [0.31, 0.31]}, "top_over_the_lowest_form_eV": {"r²SCAN": 0.31}}], "lowest_route_in_any_direction": {"hops_in_a_repeat": 2, "repeat_A": 3.15, "highest_hop": 1, "migration_barrier_eV": {"r²SCAN": 0.31, "PBEsol": 0.27, "RPBE": 0.25}}}], "at_the_boundary": [{"defect": "S on a site", "searched": {"PET-MAD": {"starts": 24, "forms": 10}, "r²SCAN": {"forms": 2}}, "forms": [{"form": "A", "S": {"height_A": 0.7, "neighbours_A": {"Mo": [2.36, 2.41, 2.43, 2.45, 2.56]}, "next_atom_beyond_those_A": 2.83, "Voronoi_volume_A3": 15.4, "from_the_nearest_Mo_site_A": 0.72, "Bader_charge_e": -1.12}, "over_the_lowest_form_eV": {"r²SCAN": 0.0}}, {"form": "B", "S": {"height_A": 1.77, "neighbours_A": {"Mo": [2.34, 2.4, 2.41, 2.43, 2.54, 2.71, 2.95]}, "next_atom_beyond_those_A": 3.08, "Voronoi_volume_A3": 14.4, "from_the_nearest_Mo_site_A": 0.67, "Bader_charge_e": -1.16}, "over_the_lowest_form_eV": {"r²SCAN": 0.12}}]}, {"defect": "S in place of Mo, with one Mo vacancy", "not_calculated": "The learned potential put this defect's forms, and any routes that it found, over 1 eV above another's."}, {"defect": "S as an interstitial, or on a site beside an interstitial Mo atom", "searched": {"PET-MAD": {"starts": 206, "forms": 63, "paths": 1237}, "r²SCAN": {"forms": 5, "paths": 11, "further_tops_looked_at": 99}}, "forms": [{"form": "A", "S": {"height_A": 0.53, "neighbours_A": {"Mo": [2.25, 2.26, 2.38, 2.4, 2.55, 2.57, 2.58, 2.6]}, "next_atom_beyond_those_A": 3.27, "Voronoi_volume_A3": 12.2, "from_the_nearest_Mo_site_A": 1.65, "Bader_charge_e": -1.32}, "over_the_lowest_form_eV": {"r²SCAN": 0.0}}, {"form": "B", "S": {"height_A": 1.52, "neighbours_A": {"Mo": [2.22, 2.26, 2.35, 2.38, 2.47]}, "next_atom_beyond_those_A": 2.8, "Voronoi_volume_A3": 13.4, "from_the_nearest_Mo_site_A": 1.17, "Bader_charge_e": -1.17}, "host_atoms_well_off_their_sites": 1, "over_the_lowest_form_eV": {"r²SCAN": 1.33}}], "lowest_form_over_the_lowest_state_of_S_here_eV": {"r²SCAN": 0.0, "PBEsol": 0.0, "RPBE": 0.0}, "main_hops": [{"hop": 1, "between_forms": ["A", "A"], "atoms_that_move_A": [["S", 3.15]], "S_at_the_top": {"height_A": 0.53, "neighbours_A": {"Mo": [2.29, 2.35, 2.36, 2.5, 2.5, 2.55, 2.69, 2.95]}, "next_atom_beyond_those_A": 3.51, "Voronoi_volume_A3": 13.6, "Bader_charge_e": -1.23}, "top_over_its_two_ends_eV": {"r²SCAN": [1.62, 1.62]}, "top_over_the_lowest_form_eV": {"r²SCAN": 1.62}}, {"hop": 2, "between_forms": ["A", "B"], "atoms_that_move_A": [["S", 3.48], ["Mo", 0.95]], "S_at_the_top": {"height_A": 0.8, "neighbours_A": {"Mo": [2.2, 2.25, 2.28, 2.38, 2.43]}, "next_atom_beyond_those_A": 2.86, "Voronoi_volume_A3": 13.4, "Bader_charge_e": -1.19}, "top_over_its_two_ends_eV": {"r²SCAN": [2.81, 1.48]}, "top_over_the_lowest_form_eV": {"r²SCAN": 2.81}}], "lowest_route_along_[001]": {"hops_in_a_repeat": 1, "repeat_A": {"[001]": 3.15, "[3-50]": 0.0}, "highest_hop": 1, "migration_barrier_eV": {"r²SCAN": 1.62, "PBEsol": 1.64, "RPBE": 1.48}}, "lowest_route_along_[3-50]": {"hops_in_a_repeat": 6, "repeat_A": {"[001]": 4.73, "[3-50]": 9.19}, "highest_hop": 2, "migration_barrier_eV": {"r²SCAN": 2.81, "PBEsol": 2.83, "RPBE": 2.55}}}], "result": {"in the perfect crystal": {"carried_in_r²SCAN_by": "S as an interstitial, or on a site beside an interstitial Mo atom", "activation_energy_eV": {"r²SCAN": 2.89, "PBEsol": 3.12, "RPBE": 2.75}}, "along [001]": {"carried_in_r²SCAN_by": "S as an interstitial, or on a site beside an interstitial Mo atom", "activation_energy_eV": {"r²SCAN": 1.62, "PBEsol": 1.64, "RPBE": 1.48}}, "along [3-50]": {"carried_in_r²SCAN_by": "S as an interstitial, or on a site beside an interstitial Mo atom", "activation_energy_eV": {"r²SCAN": 2.81, "PBEsol": 2.83, "RPBE": 2.55}}, "segregation_energy_eV_negative_if_bound": {"r²SCAN": -2.52, "PBEsol": -2.2, "RPBE": -2.22}, "easiest_top_over_the_lowest_state_in_the_perfect_crystal_eV": {"r²SCAN": -0.89, "PBEsol": -0.56, "RPBE": -0.74}, "easiest_direction_less_the_perfect_crystal_eV": {"r²SCAN": -1.27, "PBEsol": -1.48, "RPBE": -1.27}, "agreement": "The methods agree on the sign. In r²SCAN, PBEsol and RPBE the activation energy is lower along the boundary. They span 0.21 eV, or 14% of the largest.", "with_the_segregation_energy_counted": {"about": "That difference plus the segregation energy is the change in the activation energy of the flux of S, while it's dilute and in equilibrium with the perfect crystal. A strongly bound one soon fills its sites, and then gains less.", "easiest_direction_less_the_perfect_crystal_eV": {"r²SCAN": -3.79, "PBEsol": -3.68, "RPBE": -3.49}, "agreement": "The methods agree on the sign. In r²SCAN, PBEsol and RPBE that flux has a lower activation energy along the boundary. They span 0.30 eV, or 8% of the largest."}, "log10_rates": {"about": "The common logarithm of (kT/h) exp(−E/kT), per second, with that activation energy as E. The prefactor is assumed, and entropies and correlation are left out, so it may be off by a few powers of ten.", "at_100_C": {"easiest direction": {"r²SCAN": -9.0, "PBEsol": -9.3, "RPBE": -7.1, "spread": 2.2}, "perfect crystal": {"r²SCAN": -26.1, "PBEsol": -29.2, "RPBE": -24.3, "spread": 4.9}}, "at_400_C": {"easiest direction": {"r²SCAN": 1.0, "PBEsol": 0.9, "RPBE": 2.1, "spread": 1.2}, "perfect crystal": {"r²SCAN": -8.5, "PBEsol": -10.2, "RPBE": -7.4, "spread": 2.8}}}}, "structures": {"of": "S as an interstitial, or on a site beside an interstitial Mo atom, at the boundary, relaxed in r²SCAN", "cell_A": [[9.4523, 0.0, 0.0], [4.7262, 9.186, 0.0], [0.0, 0.0, 26.3686]], "boundary_at_z_A": 13.18, "symbols": "Mo Mo Mo Mo Mo Mo Mo Mo Mo Mo Mo Mo Mo Mo Mo Mo Mo Mo Mo Mo Mo Mo Mo Mo Mo Mo Mo Mo Mo Mo Mo Mo Mo Mo Mo Mo Mo Mo Mo Mo Mo Mo Mo Mo Mo Mo Mo Mo Mo Mo Mo Mo Mo Mo Mo Mo Mo Mo Mo Mo Mo Mo Mo Mo Mo Mo Mo Mo Mo Mo Mo Mo Mo Mo Mo Mo Mo Mo Mo Mo Mo Mo Mo Mo Mo Mo Mo Mo Mo Mo Mo Mo Mo Mo Mo Mo Mo Mo Mo Mo Mo Mo Mo Mo Mo Mo Mo Mo Mo Mo Mo Mo Mo Mo Mo Mo Mo Mo Mo Mo Mo Mo Mo Mo Mo Mo Mo Mo Mo Mo Mo Mo Mo Mo Mo Mo Mo Mo Mo Mo Mo Mo Mo Mo S", "lowest_form_A": [[0.13, 4.9, 0.52], [1.66, 7.1, 0.65], [2.12, 0.15, 1.61], [0.5, 2.29, 1.95], [-0.29, 6.89, 24.42], [1.33, 4.75, 24.76], [2.45, 2.51, 25.72], [0.92, 0.31, 25.84], [3.28, 4.9, 0.52], [4.81, 7.1, 0.65], [5.27, 0.15, 1.61], [3.65, 2.29, 1.95], [2.86, 6.89, 24.42], [4.48, 4.75, 24.76], [5.6, 2.51, 25.72], [4.07, 0.31, 25.84], [6.44, 4.9, 0.52], [7.96, 7.1, 0.65], [8.42, 0.15, 1.61], [6.8, 2.29, 1.95], [6.01, 6.89, 24.42], [7.63, 4.75, 24.76], [8.75, 2.51, 25.72], [7.22, 0.31, 25.84], [1.91, 4.43, 2.57], [0.35, 6.62, 3.03], [-1.14, 8.74, 3.62], [2.02, 1.75, 4.16], [0.42, 3.9, 4.68], [1.99, 6.05, 5.21], [0.43, 8.2, 5.77], [0.44, 1.18, 6.29], [2.01, 3.34, 6.84], [0.44, 5.5, 7.37], [-1.12, 7.64, 7.91], [2.05, 0.61, 8.42], [0.43, 2.77, 8.97], [2.0, 4.97, 9.49], [0.52, 7.07, 10.12], [0.55, -0.01, 10.49], [2.05, 2.26, 11.02], [0.28, 4.44, 11.55], [-0.81, 6.61, 12.59], [0.76, 8.86, 12.65], [1.31, 4.37, 13.75], [-0.49, 2.17, 14.31], [-0.58, 9.12, 14.74], [1.04, 6.94, 15.15], [-0.42, 4.84, 15.82], [1.15, 2.63, 16.33], [2.68, 0.47, 16.85], [-0.47, 7.49, 17.38], [1.13, 5.33, 17.92], [-0.44, 3.16, 18.47], [1.13, 0.99, 19.01], [1.13, 8.02, 19.52], [-0.43, 5.86, 20.08], [1.15, 3.68, 20.61], [2.72, 1.52, 21.16], [-0.43, 8.54, 21.69], [1.18, 6.39, 22.21], [-0.38, 4.19, 22.73], [1.1, 2.06, 23.35], [1.1, 9.05, 23.8], [5.06, 4.43, 2.57], [3.5, 6.62, 3.03], [2.01, 8.74, 3.63], [5.17, 1.75, 4.16], [3.57, 3.89, 4.68], [5.14, 6.05, 5.21], [3.58, 8.2, 5.77], [3.59, 1.17, 6.28], [5.16, 3.34, 6.85], [3.59, 5.5, 7.37], [2.03, 7.65, 7.92], [5.2, 0.62, 8.46], [3.61, 2.77, 8.94], [5.14, 4.96, 9.52], [3.65, 7.07, 10.11], [3.72, 0.04, 10.54], [5.06, 2.21, 11.26], [3.44, 4.4, 11.55], [2.31, 6.64, 12.57], [3.89, 8.75, 12.65], [4.47, 4.27, 13.74], [2.75, 2.15, 14.1], [2.56, 9.1, 14.77], [4.2, 6.94, 15.16], [2.74, 4.82, 15.8], [4.29, 2.6, 16.28], [5.82, 0.47, 16.85], [2.68, 7.48, 17.38], [4.28, 5.32, 17.91], [2.72, 3.15, 18.46], [4.28, 0.99, 19.0], [4.28, 8.01, 19.53], [2.72, 5.86, 20.08], [4.3, 3.68, 20.6], [5.87, 1.52, 21.16], [2.72, 8.54, 21.69], [4.34, 6.39, 22.21], [2.77, 4.19, 22.73], [4.25, 2.06, 23.34], [4.25, 9.05, 23.8], [8.21, 4.43, 2.57], [6.65, 6.62, 3.03], [5.16, 8.74, 3.63], [8.32, 1.75, 4.16], [6.72, 3.89, 4.69], [8.29, 6.05, 5.21], [6.74, 8.2, 5.76], [6.74, 1.18, 6.29], [8.3, 3.34, 6.85], [6.74, 5.49, 7.38], [5.18, 7.64, 7.9], [8.34, 0.62, 8.45], [6.74, 2.75, 9.01], [8.29, 4.96, 9.52], [6.81, 7.06, 10.12], [6.85, 0.07, 10.57], [8.29, 2.23, 11.22], [6.58, 4.35, 11.56], [5.49, 6.58, 12.62], [7.1, 8.74, 12.64], [7.61, 4.32, 13.76], [5.98, 2.13, 14.0], [5.73, 9.06, 14.8], [7.36, 6.95, 15.17], [5.88, 4.82, 15.79], [7.41, 2.62, 16.37], [8.97, 0.46, 16.89], [5.83, 7.48, 17.38], [7.43, 5.33, 17.92], [5.86, 3.16, 18.46], [7.43, 0.98, 19.02], [7.43, 8.02, 19.53], [5.87, 5.85, 20.08], [7.45, 3.68, 20.61], [9.02, 1.52, 21.16], [5.87, 8.54, 21.69], [7.49, 6.39, 22.21], [5.92, 4.19, 22.73], [7.4, 2.06, 23.34], [7.4, 9.05, 23.8], [0.79, 1.33, 12.65]], "top_of_the_easiest_route_A": [[0.13, 4.9, 0.52], [1.66, 7.1, 0.65], [2.12, 0.15, 1.61], [0.5, 2.29, 1.95], [-0.29, 6.89, 24.42], [1.33, 4.75, 24.76], [2.45, 2.51, 25.72], [0.92, 0.31, 25.84], [3.28, 4.9, 0.52], [4.81, 7.1, 0.65], [5.27, 0.15, 1.61], [3.65, 2.29, 1.95], [2.86, 6.89, 24.42], [4.48, 4.75, 24.76], [5.6, 2.51, 25.72], [4.07, 0.31, 25.84], [6.44, 4.9, 0.52], [7.96, 7.1, 0.65], [8.42, 0.15, 1.61], [6.8, 2.29, 1.95], [6.01, 6.89, 24.42], [7.63, 4.75, 24.76], [8.75, 2.51, 25.72], [7.22, 0.31, 25.84], [1.89, 4.43, 2.57], [0.32, 6.62, 3.02], [-1.17, 8.73, 3.63], [1.97, 1.75, 4.16], [0.37, 3.89, 4.69], [1.93, 6.04, 5.21], [0.37, 8.19, 5.76], [0.36, 1.18, 6.29], [1.92, 3.33, 6.85], [0.34, 5.49, 7.39], [-1.21, 7.63, 7.88], [1.93, 0.63, 8.42], [0.32, 2.76, 9.01], [1.87, 4.94, 9.54], [0.34, 7.06, 10.2], [0.42, 0.04, 10.48], [1.76, 2.18, 11.29], [0.18, 4.33, 11.56], [-0.12, 6.36, 13.26], [0.84, 8.81, 12.68], [1.44, 4.3, 13.74], [-0.18, 2.16, 13.99], [-0.43, 9.13, 14.83], [1.27, 6.97, 15.33], [-0.28, 4.79, 15.85], [1.27, 2.62, 16.31], [2.78, 0.48, 16.85], [-0.35, 7.49, 17.41], [1.24, 5.32, 17.96], [-0.34, 3.15, 18.47], [1.22, 1.0, 19.0], [1.22, 8.03, 19.54], [-0.35, 5.86, 20.09], [1.22, 3.68, 20.62], [2.78, 1.52, 21.16], [-0.37, 8.55, 21.69], [1.23, 6.4, 22.22], [-0.35, 4.19, 22.74], [1.14, 2.06, 23.35], [1.12, 9.05, 23.8], [5.04, 4.42, 2.57], [3.47, 6.62, 3.03], [1.98, 8.73, 3.63], [5.13, 1.75, 4.16], [3.52, 3.89, 4.68], [5.08, 6.04, 5.2], [3.51, 8.2, 5.76], [3.51, 1.18, 6.29], [5.07, 3.33, 6.84], [3.48, 5.48, 7.37], [1.92, 7.62, 7.92], [5.1, 0.62, 8.42], [3.46, 2.76, 9.0], [5.01, 4.94, 9.51], [3.51, 7.07, 10.08], [3.56, 0.03, 10.4], [4.97, 2.22, 11.24], [3.32, 4.34, 11.59], [2.5, 6.61, 12.64], [3.85, 9.02, 12.59], [4.59, 4.35, 13.74], [2.91, 2.27, 14.24], [2.7, 9.14, 14.77], [4.35, 7.01, 15.12], [2.86, 4.86, 15.83], [4.44, 2.64, 16.33], [5.95, 0.49, 16.87], [2.82, 7.51, 17.4], [4.39, 5.34, 17.93], [2.81, 3.16, 18.46], [4.37, 1.0, 19.01], [4.37, 8.03, 19.52], [2.8, 5.86, 20.09], [4.37, 3.69, 20.61], [5.93, 1.52, 21.17], [2.78, 8.55, 21.69], [4.38, 6.4, 22.21], [2.8, 4.19, 22.74], [4.28, 2.06, 23.35], [4.27, 9.05, 23.8], [8.19, 4.43, 2.57], [6.62, 6.62, 3.02], [5.13, 8.73, 3.63], [8.28, 1.75, 4.16], [6.67, 3.89, 4.68], [8.24, 6.04, 5.2], [6.67, 8.19, 5.75], [6.66, 1.18, 6.29], [8.22, 3.33, 6.85], [6.64, 5.47, 7.34], [5.07, 7.62, 7.87], [8.23, 0.63, 8.45], [6.61, 2.76, 9.01], [8.17, 4.94, 9.51], [6.63, 7.06, 9.95], [6.73, 0.07, 10.53], [8.06, 2.26, 11.24], [6.44, 4.44, 11.59], [5.12, 6.71, 12.42], [7.42, 7.59, 12.44], [7.72, 4.31, 13.72], [6.14, 2.19, 14.02], [5.91, 9.06, 14.55], [7.5, 6.94, 15.28], [6.01, 4.82, 15.82], [7.58, 2.62, 16.29], [9.13, 0.49, 16.79], [5.95, 7.51, 17.37], [7.54, 5.32, 17.95], [5.97, 3.16, 18.47], [7.53, 1.01, 19.01], [7.52, 8.02, 19.53], [5.95, 5.86, 20.08], [7.52, 3.68, 20.61], [9.08, 1.52, 21.16], [5.93, 8.55, 21.69], [7.53, 6.4, 22.21], [5.95, 4.19, 22.74], [7.43, 2.06, 23.34], [7.42, 9.05, 23.8], [3.3, 0.66, 12.65]]}, "run_times": ["search for forms and paths on the learned potential PET-MAD, 21 runs (127 to 145 atoms): 2 to 2,820 s each on 8 vCPUs (AMD EPYC, Intel Xeon).", "search for forms and paths on the learned potential PET-MAD, 2 runs (143 to 145 atoms): 3,970 to 5,242 s each on 16 vCPUs (Intel Xeon).", "force constants on the learned potential PET-MAD, from which DFT's optimiser starts, 11 runs (144 to 145 atoms): 46 to 158 s each on 8 vCPUs (AMD EPYC, Intel Xeon).", "r²SCAN relaxations of forms, paths and saddles in the DFT code, 18 runs (144 to 145 atoms): 16 to 211 s each on one H100.", "r²SCAN single point, with a search for lower electronic states, in the DFT code, 9 runs (128 to 145 atoms): 33 to 61 s each on one H100.", "PBEsol stresses of the perfect crystal, for its lattice, in the DFT code (1 atoms): 5 s on 16 vCPUs (AMD EPYC).", "PBEsol single point, with a search for lower electronic states, in the DFT code, 7 runs (128 to 145 atoms): 22 to 25 s each on one H100.", "RPBE stresses of the perfect crystal, for its lattice, in the DFT code (1 atoms): 4 s on 16 vCPUs (AMD EPYC).", "RPBE single point, with a search for lower electronic states, in the DFT code, 7 runs (128 to 145 atoms): 16 to 35 s each on one H100.", "r²SCAN single point, with a search for lower electronic states, in the DFT code (144 atoms): 51 s on one H200.", "PBEsol single point, with a search for lower electronic states, in the DFT code (144 atoms): 20 s on one H200.", "RPBE single point, with a search for lower electronic states, in the DFT code (144 atoms): 23 s on one H200.", "r²SCAN relaxations of forms, paths and saddles in the DFT code, 3 runs (128 to 129 atoms): 614 to 1,434 s each on 8 vCPUs (AMD EPYC, AMD EPYC 9755).", "r²SCAN single point, with a search for lower electronic states, in the DFT code (128 atoms): 265 s on 16 vCPUs (AMD EPYC).", "PBEsol single point, with a search for lower electronic states, in the DFT code (128 atoms): 143 s on 16 vCPUs (AMD EPYC).", "RPBE single point, with a search for lower electronic states, in the DFT code (128 atoms): 108 s on 16 vCPUs (AMD EPYC)."]}